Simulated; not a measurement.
{"formula": "RbMoH2Cl8", "space_group": "P-1", "property": "orbital make-up of the electronic states", "method": {"name": "r²SCAN+U+rVV10 (U = 2.7 eV on Mo), with Löwdin's projections of the states", "program": "our DFT code", "known_error": "In our tests on eleven compounds of Cr to Ni, VASP's U, which acts on other orbitals than our DFT code's, gave the d states 1 to 9 points more of the valence edge, in one made the lowest empty state another band's, and moved the d states' centre up by up to 0.4 eV and the anion's p down by up to 0.6 in the five where those were compared, while another choice of orbitals often changes a share by 10 to 60% of itself."}, "notes": ["Our DFT code projects the states on free atoms' orbitals, made orthogonal by Löwdin's method, and our own script averages over energy, so counts and shares are approximate.", "A shell's centre is the mean energy of the middle 80% of its filled states, over all its element's atoms, and its marks are the means around their 10% and 90% points. Its count includes its share of the bonds, so a formally empty shell has one too.", "Energies are from the valence-band top, and states are counted down to −12 eV, or −17 for Rb 4p, Mo 4d and Cl 3p. A shell may have gaps between its marks, so its centre is a mean and needn't be a level. Weight in a distant band can pull a mark far out, and the centre too.", "The U lowers the filled states of the shell that it acts on and raises the empty ones, so these figures depend on its size.", "The shares of the highest filled and the lowest empty state are means over any states that are degenerate with them. Those within 0.3 eV can differ, since a flatter band nearby can outweigh that state.", "The rest of the states lies in shells that aren't named, such as most elements' outer s, or in no orbital, as between the atoms. Most metals' empty p shells aren't projected on, so their neighbours' counts and shares take in part of that weight.", "These states are calculated without spin–orbit coupling, which would split Rb 4p.", "The remaining notes are on the crystal's structure and ground state.", "r²SCAN+U+rVV10 can choose the wrong magnetic order, or give one to a crystal that really has none."], "caution": "The crystal's structure or ground state is in some doubt; see the notes after the results.", "values": {"filled_shells": {"Rb 4p": {"electrons_per_atom": 6.0, "centre_eV": -9.21, "lower_mark_eV": -9.2, "upper_mark_eV": -9.2}, "Mo 4d": {"electrons_per_atom": 4.4, "centre_eV": null, "lower_mark_eV": null, "upper_mark_eV": -1.3}, "H 1s": {"electrons_per_atom": 0.4, "centre_eV": -5.55, "lower_mark_eV": -5.7, "upper_mark_eV": -5.1}, "Cl 3p": {"electrons_per_atom": 5.4, "centre_eV": -2.1, "lower_mark_eV": -4.5, "upper_mark_eV": -0.8}}, "shares_within_0.3_eV_of_the_valence_band_top_percent": {"Cl 3p": 62, "Mo 4d": 35, "the rest": 2}, "shares_within_0.3_eV_of_the_conduction_band_bottom_percent": {"Mo 4d": 60, "Cl 3p": 37, "the rest": 3}, "shares_of_the_highest_filled_state_percent": {"Cl 3p": 64, "Mo 4d": 34, "the rest": 2}, "shares_of_the_lowest_empty_state_percent": {"Mo 4d": 64, "Cl 3p": 33, "the rest": 3}, "other_spins_edge_below_the_valence_band_top_eV": 0.48, "other_spins_edge_above_the_conduction_band_bottom_eV": 0.79, "top_and_bottom_have_opposite_spins": false}, "structure": {"cell": {"a": 6.041, "b": 6.107, "c": 8.87, "alpha": 77.76, "beta": 76.92, "gamma": 77.62}, "sites": [["Rb", "1a", 0, 0, 0], ["Mo", "1b", 0, 0, 0.5], ["H", "2i", 0.4771, 0.7027, 0.2738], ["Cl", "2i", 0.177, 0.2043, 0.2632], ["Cl", "2i", 0.073, 0.2564, 0.6357], ["Cl", "2i", 0.355, 0.7677, 0.526], ["Cl", "2i", 0.5346, 0.6892, 0.1248]], "relaxed_in": "r²SCAN+U+rVV10 (U = 2.7 eV on Mo)", "starting_structure": "a calculated one from the Alexandria database"}, "ground_state": {"method": "r²SCAN+U+rVV10", "program": "our DFT code", "energy_above_hull_meV_per_atom": 32, "magnetic_order": "ferromagnetic", "kind_of_order_is_decided_in_this_method": false}, "notes_on_the_results": {"notes": ["Part of Mo 4d lies far down, among the s bands, which pull its lower mark down to −9.2 eV, and can pull its centre too, which comes out at −3.75 eV, so neither is given as a value.", "The highest energy at which Rb 4p holds most of the states is −9.15 eV, and the next band begins 3.40 eV above that.", "The remaining notes are on the crystal's structure and ground state.", "The crystal's relaxation moved far from the starting structure.", "The magnetic order is undecided, since the lowest states are too close to rank with confidence.", "The electrons with a U may settle in several states, and this is the lowest that a search found in this cell.", "The gap in r²SCAN+U+rVV10 may be too narrow, but a U on Mo or W can also open a gap in a crystal that is really a metal."]}, "run_times": {"this_property": ["Our DFT code, r²SCAN+U+rVV10 single point with density of states (12 atoms, 100 k-points, 700-point k-mesh for the density of states, spin-polarised): 2.7 min on 16 vCPUs (Intel Xeon)."]}}